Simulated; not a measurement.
{"formula": "MnWN2", "space_group": "Pbcm", "property": "magnetic ground state among collinear orders", "method": {"name": "r²SCAN", "program": "dft", "known_error": "On insulators without a U in our tests, it told rightly whether a magnet has a net moment or is an antiferromagnet in 124 of 135, missed measured ordered moments by 0.4 μB on average, and gave an order to 9 of 22 that really have none. Its competing phases and elements may have used any of our builds. Put on one zero, their energies agreed within 0.13 meV per atom in nine of ten, but about one magnetic run in fifty ended in another state."}, "notes": ["The moments are spins alone, and a site's is that within a sphere whose radius is about 0.4 of its atom's shortest bond.", "The values with spin–orbit coupling rest on a further run, with no atom moved and the spins started along c. All the others leave it out."], "caution": "Some of these results are doubtful; see the notes after them.", "values": {"magnetic_order": "antiferromagnetic", "kind_of_order_is_decided_in_this_method": true, "net_moment_μB_per_formula_unit": 0.0, "site_moments_μB": {"Mn": [3.86, -3.86], "W": [0.06, -0.06], "N": [0.03, -0.03]}, "with_spin_orbit": {"sizes_of_spin_moments_μB": {"Mn": 3.86}}, "without_it_on_the_same_k_points": {"sizes_of_spin_moments_μB": {"Mn": 3.86}}, "list_of_orders": [{"order": "the ground state's order (spins opposed in 2/3 of the Mn–Mn pairs at 2.92 Å, 1/3 at 5.06 Å and none at 5.59 Å)", "energy_meV_per_magnetic_atom": -257}, {"order": "spins opposed in 2/3 of the Mn–Mn pairs at 2.92 Å, 1/3 at 5.06 Å and all at 5.59 Å", "energy_meV_per_magnetic_atom": -253}, {"order": "spins opposed in 2/3 of the Mn–Mn pairs at 2.92 Å, 2/3 at 5.06 Å and none at 5.59 Å", "energy_meV_per_magnetic_atom": -251}, {"order": "spins opposed in 2/3 of the Mn–Mn pairs at 2.92 Å, 2/3 at 5.06 Å and half at 5.59 Å", "energy_meV_per_magnetic_atom": -251}, {"order": "parallel spins", "energy_meV_per_magnetic_atom": 0}]}, "structure": {"cell": {"a": 2.9, "b": 5.04, "c": 11.113}, "sites": [["Mn", "4c", 0.2087, 0.25, 0], ["W", "4d", 0.2504, 0.2498, 0.25], ["N", "8e", 0.2524, 0.5828, 0.133]], "relaxed_in": "r²SCAN", "starting_structure": "a calculated one from the Alexandria database"}, "ground_state": {"method": "r²SCAN", "program": "dft", "energy_above_hull_meV_per_atom": 0}, "notes_on_the_results": {"notes": ["By their coarse meshes of k-points, the list's energies can be several meV off.", "The crystal's relaxation began in space group P6_3/mmc with 8 atoms in the primitive cell, and didn't keep that symmetry.", "Spins are opposed in all of the Mn–Mn pairs at 2.80 Å and in all at 2.90 Å. The spins form (100) layers 1.2 to 1.7 Å apart, two up and two down. In the usual hexagonal axes of the undistorted crystal, they are (110) layers.", "This is the lowest state found from eight collinear starts. The list's distances and energies, per Mn, are from rougher runs with fewer k-points, on the structure relaxed from parallel spins. With the two compared states relaxed and with the full k-points, this state lies 294 meV per Mn below parallel spins. The list leaves out further states, from −251 up. In the list, the state at 0 is a metal.", "By our own fit to the orders' energies, the Mn–Mn pairs at 2.92 Å favour opposed spins, yet this order has 1/3 of them parallel. So a non-collinear order, which this search leaves out, is likely to be lower on the undistorted crystal, although this order's distortion can make up for that.", "Without a U, the gap in r²SCAN of a compound with moments on an open d shell can be several times too narrow."]}}